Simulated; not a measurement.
{"formula": "YSiBO5", "space_group": "P3_1", "property": "spin–orbit splittings at the band edges", "method": {"name": "r²SCAN with spin–orbit coupling", "program": "dft", "known_error": "In our tests on 11 semiconductors with no atom heavier than tellurium, r²SCAN's split-off energies were typically 5% under the measured ones (in Carrier and Wei, arXiv:cond-mat/0403409), while its gaps are usually too narrow, and its spin splittings have had only one test against measurement (Sakano et al., arXiv:1205.3005)."}, "notes": ["The bands, and so the gap, were made self-consistent with spin–orbit coupling, with no atom moved.", "The remaining notes are on the crystal's structure and ground state.", "The gap in r²SCAN is typically 20 to 30% too narrow, by our tests."], "caution": "The crystal's structure or ground state is in some doubt; see the notes after the results.", "structure": {"cell": {"a": 6.661, "c": 6.535}, "sites": [["Y", "3a", 0.0011, 0.4217, 0], ["Si", "3a", 0.001, 0.4265, 0.4972], ["B", "3a", 0.1183, 0.1005, 0.3655], ["O", "3a", 0.0749, 0.0149, 0.5719], ["O", "3a", 0.1424, 0.3376, 0.3482], ["O", "3a", 0.1501, 0.613, 0.67], ["O", "3a", 0.359, 0.1615, 0.3066], ["O", "3a", 0.5189, 0.3803, 0.6622]], "relaxed_in": "r²SCAN", "starting_structure": "a guess, made by putting other elements into another crystal's structure, and relaxing or resizing it with learned potentials"}, "values": {"r²SCAN_gap_without_the_coupling_eV": 6.04, "r²SCAN_gap_with_the_coupling_eV": 6.04, "valence_top_at": "K", "conduction_bottom_at": "Γ", "valence_spin_splitting_meV": 0, "conduction_spin_splitting_meV": 0, "conduction_spin_splitting_coefficient_α_eV_Å": "under 0.05"}, "ground_state": {"method": "r²SCAN", "program": "dft", "energy_above_hull_meV_per_atom": 18, "magnetic_order": "none"}, "notes_on_the_results": {"notes": ["Without the coupling, the conduction edge at Γ has three levels within 60 meV. With it, the second pair of levels there lies 45 meV higher than the first, and the third 77 meV higher. The closest fit to one threefold level has a split-off energy of 38 meV, with the reverse of the coupling's sign in p orbitals. That doesn't count as a value, since unrelated levels can fit so small an energy by chance.", "Without the coupling, the valence edge isn't a threefold level that lies clear of the other bands, so it gets no split-off energy.", "Spins at the valence edge: the band's two branches lie within 1 meV of each other. The edge is a valley away from the k-points at which time reversal makes them meet, so it has no linear coefficient.", "Spins at the conduction edge: the band's two branches lie within 1 meV of each other. Near Γ they have no splitting that is linear in k, or one with a coefficient under 0.05 eV Å. The fit gives about 0.019, which is too small to be resolved here.", "The remaining notes are on the crystal's structure and ground state.", "Learned potentials relaxed some other structures of this formula and put them higher, and DFT didn't calculate them, so one may still be lower."]}, "run_times": {"this_property": ["r²SCAN+SOC single point with band energies (24 atoms, 4×4×4 k-mesh, with a search for the band edges over many further k-points): 42 s on 16 vCPUs (AMD EPYC)."]}}